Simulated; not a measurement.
{"capacitor": "A film of polar (Pca2₁) ZrO₂ (111), 6 cation planes thick, at the polar bulk's lattice, between Ir(111) electrodes", "model": "It's a periodic stack at 0 K, which starts as one domain with abrupt, coherent interfaces, though the search may move their outermost anions. One slab of the electrode joins the film's top to the next image's bottom, which shorts the capacitor. The cell's area is 45.7 Å², each plane has 4 of the film's cations, and the electrodes are strained onto it. Unless a change is named, the film starts stoichiometric, with each face ending in a whole plane of O, one for each outermost cation. Its polar axis is at about 55° to its normal. Polarisation is counted from the cubic fluorite's, with every O kept between its two planes of cations.", "method": "Plane-wave PAW DFT in VASP 6.6.1 at 520 eV, with 4 irreducible k-points, Gaussian smearing of 0.15 eV and no spin. For each face the learned potential PET-MAD proposed structures, from a basin-hopping search of the registry and the outermost atoms' places, at one orientation of the electrode. Where it found several low ones, they were ranked by three DFT steps each, in a film of 4 cation planes whose middle was held as in the bulk. The whole stack's atoms and its third cell vector were then relaxed in r²SCAN+rVV10, with PET-MAD proposing the steps. Every other method is a single point on that structure. A barrier is the distance from the Fermi level to the film's band edge, extrapolated to its outermost cations along the straight line of the electrostatic potential at its middle's atoms, whose slope is the field. In a polar (001) fluorite that line is fitted with a tail from each face, which falls to 31% a plane, so its field is the one that the middle would have without the faces' distortions. r²SCAN+rVV10's edges are those of a crystal that repeats the film's middle, on a Γ-centred mesh and without spin–orbit coupling. Each other method's edges are those, moved by its difference from r²SCAN+rVV10 in the bulk. r²SCAN+rVV10, PBEsol, LDA and RPBE, whose gaps are too small, are each self-consistent in the whole stack, as is TASK, whose gap is wider. The values with HSE06's edges keep r²SCAN+rVV10's potential and Fermi level in the stack. The polarisation is the Berry phase of the crystal that repeats the middle, and the displacement field adds the electrons' response to the film's field, by PBEsol's optical permittivity. A layer's offset is null where it lacks a fifth or more of the bulk's anions. A contact is a pair within 1.2 times the sum of its covalent radii, and isn't a bond where anions lie between two metals.", "known_errors": "These ideal interfaces miss our marks against measured ones, which are rough, oxidised and full of defects. Our 52 barriers with HSE06's edges are a mean of 0.6 eV (28%) off, counting three that we couldn't calculate as wholly wrong, and their changes between electrodes 0.47 eV (94%), with 71% of signs right. In GaN the Fermi level always came out too near the valence band, by up to 1.2 eV. In our own tests, HSE06 in the whole stack differed from its edges alone by a mean of 0.15 eV, and by up to 0.7 (25%). An electrode twice as thick moved two stacks' barriers by up to 0.07 eV (3%), and Quantum ESPRESSO matched VASP's PBEsol barriers to a mean of 0.01 eV (under 1%). The barriers' changes on switching also miss our mark. Eight are a mean of 0.7 eV (130%) from measured ones, which is worse than guessing no change. SrRuO₃'s screening length on BaTiO₃ is 2.1 and 3.4 times two measured ones. An electrode twice as thick moved two stacks' changes by 0.05 eV (14 and 10%). Faces of nearly the same energy can have very different barriers, and the search can miss a lower one. Between HfO₂, Hf₀.₅Zr₀.₅O₂ and ZrO₂ on one electrode, beyond the usual shift between those films, 30% of the barriers differed by over 0.25 eV (14% of their mean), and the worst by 2.5 eV, which can reverse the change on switching. So such a difference may come from the face that was found, and not from the film or electrode.", "numerical_checks": "The relaxation took 6 DFT points, and left a largest force of 0.011 eV/Å. A single point with spin ended with no moment over 0.05 µB. A finer k-mesh moves PBEsol's barriers by up to 0.004 eV (0.1% of its gap), and the voltage across the film from 0.178 to 0.176 V (by 2%).", "the_film's_bulk": {"lattice": "stress-free", "atoms_in_its_cell": 12, "that_cell's_r²SCAN+rVV10_edges_A": [5.269, 5.059, 5.081], "angles_deg": [90.0, 90.0, 90.0], "gaps_eV": {"r²SCAN+rVV10": 4.39, "PBEsol": 3.83, "LDA": 3.79, "RPBE": 3.93, "TASK": 5.1, "HSE06": 5.53}, "the_polar_phase's_r²SCAN+rVV10_polarisation_across_the_film_uC_per_cm2": 31.7, "its_PBEsol_optical_permittivity": 5.53}, "the_electrodes": {"crystal": "fcc Ir", "face": "Ir(111)", "r²SCAN+rVV10_bulk_a_b_c_A": [3.847, 3.847, 3.847], "principal_strains_to_fit_the_film_percent": [2.3, -0.4], "atomic_planes": 5, "atoms_in_its_first_plane": {"Ir": 7}}, "on_switching": {"about": "The downward state is the upward one inverted. Each polarity has its own lowest interfaces, so these include any change in their bonding or registry, which a real electrode may not follow. The effective screening length is ε₀ times the barrier's change over the displacement field's, and is negative where that bonding outweighs the imperfect screening.", "either_electrode": {"electron_barrier_with_the_polarisation_pointing_away_less_towards_it_eV": {"r²SCAN+rVV10": -0.2, "PBEsol": -0.18, "LDA": -0.18, "RPBE": -0.18, "TASK": -0.2, "the_methods_agree_in_sign": "yes", "PBEsol_on_a_finer_k-mesh": -0.18}, "r²SCAN+rVV10_effective_screening_length_A": -0.025}}, "polarised_upwards": {"outcome": "It stays polar, with 109% of the bulk's polarisation across its middle.", "between_the_outermost_cation_planes_A": 14.8, "barriers_at_the_bottom_and_top_eV": {"HSE06's edges on r²SCAN+rVV10's line-up": {"for_electrons": [2.3, 2.5], "for_holes": [3.22, 3.02]}, "r²SCAN+rVV10": {"for_electrons": [1.89, 2.09], "for_holes": [2.49, 2.29]}, "PBEsol": {"for_electrons": [1.6, 1.78], "for_holes": [2.21, 2.03]}, "LDA": {"for_electrons": [1.55, 1.73], "for_holes": [2.22, 2.04]}, "RPBE": {"for_electrons": [1.66, 1.84], "for_holes": [2.25, 2.07]}, "TASK": {"for_electrons": [2.29, 2.49], "for_holes": [2.8, 2.59]}, "PBEsol_on_a_finer_k-mesh": {"for_electrons": [1.6, 1.78], "for_holes": [2.21, 2.03]}}, "upward_field_in_the_film_MV_per_cm": {"r²SCAN+rVV10": 1.3, "PBEsol": 1.2, "LDA": 1.2, "RPBE": 1.2, "TASK": 1.4}, "r²SCAN+rVV10_in_the_middle": {"upward_polarisation_of_its_structure_at_no_field_uC_per_cm2": 34.6, "upward_displacement_field_uC_per_cm2": 35.3, "strain_across_the_film_percent": 0.0}, "r²SCAN+rVV10_cation_planes_from_the_bottom": {"height_A": [0.0, 2.98, 5.94, 8.91, 11.87, 14.8], "cations'_offset_above_their_layer's_anions_A": [0.15, 0.19, 0.18, 0.18, 0.18, 0.24], "that_offset_in_the_bulk_A": [0.17, 0.17, 0.17, 0.17, 0.17, 0.17], "states_at_the_Fermi_level_per_eV_and_cation": [0.04, 0.0023, 0.00012, 0.00015, 0.0027, 0.053], "nearest_phase_of_each_layer": ["polar upwards", "polar upwards", "polar upwards", "polar upwards", "polar upwards", "polar upwards, but distorted"], "cations'_mean_Bader_charge_e": [2.61, 2.68, 2.68, 2.68, 2.68, 2.55]}, "r²SCAN+rVV10_interfaces": {"bottom": {"outermost_cations_to_the_electrode's_first_plane_A": 2.92, "that_plane's_buckling_A": 0.09, "outermost_non-metals'_heights_beyond_those_cations_A": {"O": [0.76, 0.77, 0.85, 0.98]}, "contacts_from_the_film_to_the_electrode": [{"pair": "O–Ir", "per_nm2": 8.8, "shortest_and_mean_A": [1.99, 2.12]}, {"pair": "Zr–Ir", "per_nm2": 30.6, "shortest_and_mean_A": [2.9, 3.45]}], "Bader_charge_of_the_electrode's_nearer_half_e_per_nm2": 0.85, "outermost_non-metals'_mean_Bader_charges_e": {"O": -1.21}, "search": "PET-MAD relaxed 192 structures, and DFT tried 3. In J/m² over the chosen one they had 0.02, 0.00, 0.09 in r²SCAN+rVV10, roughly, and -0.01, 0.00, 0.05 on PET-MAD."}, "top": {"outermost_cations_to_the_electrode's_first_plane_A": 2.76, "that_plane's_buckling_A": 0.17, "outermost_non-metals'_heights_beyond_those_cations_A": {"O": [-0.33, 0.62, 0.71, 0.78]}, "contacts_from_the_film_to_the_electrode": [{"pair": "O–Ir", "per_nm2": 6.6, "shortest_and_mean_A": [2.03, 2.09]}, {"pair": "Zr–Ir", "per_nm2": 28.4, "shortest_and_mean_A": [2.88, 3.29]}], "Bader_charge_of_the_electrode's_nearer_half_e_per_nm2": -1.38, "outermost_non-metals'_mean_Bader_charges_e": {"O": -1.24}, "search": "PET-MAD relaxed 192 structures, and DFT tried 3. In J/m² over the chosen one they had 0.00, 0.07, 0.38 in r²SCAN+rVV10, roughly, and 0.00, 0.01, 0.29 on PET-MAD."}}, "r²SCAN+rVV10_structure": {"formula": "O48Zr24Ir35", "cell_A": [[-3.504, 6.256, 0.0], [-7.305, 0.0, 0.0], [-2.695, 0.907, 29.263]], "only_these_atoms_are_printed": "those from 0.7 Å inside the outermost cations' planes to 3.7 Å outside", "atoms_x_y_z_A": "Ir -5.66 3.03 -2.96; Ir -3.65 1.23 -2.96; Ir -7.73 4.78 -2.95; Ir -5.15 5.66 -2.91; Ir -8.33 2.07 -2.90; Ir -3.10 3.91 -2.87; Ir -6.22 0.40 -2.87; O -7.84 4.52 -0.98; O -1.06 1.65 -0.85; O -3.29 4.21 -0.77; O -5.68 1.02 -0.76; O -5.50 5.35 -0.32; Zr -5.24 3.19 -0.10; Zr -3.55 6.21 -0.09; Zr -7.37 6.26 0.00; Zr -8.98 3.25 0.19; O -3.55 2.02 0.51; O -5.02 5.55 14.24; O -8.67 3.58 14.47; Zr -6.77 4.32 14.70; Zr -3.23 4.32 14.81; Zr -4.90 1.39 14.82; Zr -1.05 1.31 14.87; O -6.51 0.15 15.42; O -2.97 1.73 15.51; O -5.05 3.42 15.58; Ir -5.90 0.56 17.46; Ir -7.33 5.05 17.52; Ir -7.91 2.41 17.55; Ir -3.18 1.51 17.55; Ir -5.27 3.32 17.59; Ir -4.69 5.97 17.62; Ir -2.63 4.19 17.63"}}, "run_times": ["r²SCAN+rVV10 relaxation of the film's bulk crystal in VASP (12 atoms): 715 s on 32 vCPUs (AMD EPYC).", "r²SCAN+rVV10, PBEsol, LDA, RPBE, TASK band edges of the film's bulk crystal in VASP (12 atoms): 106 s on 32 vCPUs (AMD EPYC).", "HSE06 band edges of the film's bulk crystal in VASP (12 atoms): 2,530 s on 32 vCPUs (AMD EPYC).", "r²SCAN+rVV10 Berry phases and PBEsol optical permittivity of the film's bulk crystal in VASP (12 atoms): 964 s on 32 vCPUs (AMD EPYC).", "r²SCAN+rVV10 relaxation of an electrode's bulk crystal in VASP (4 atoms): 359 s on 16 vCPUs (AMD EPYC).", "search for an interface's structure with the learned potential PET-MAD, 2 runs (71 atoms): 391 to 490 s each on 32 vCPUs (AMD EPYC).", "first relaxation of a capacitor with the learned potential PET-MAD, 6 runs (83 to 107 atoms): 17 to 24 s each on 8 vCPUs (AMD EPYC, Intel Xeon).", "r²SCAN+rVV10 relaxation of a capacitor in VASP, with steps from PET-MAD, 6 runs (83 to 107 atoms): 937 to 3,600 s each on 32 vCPUs (AMD EPYC, Intel Xeon).", "r²SCAN+rVV10 single point of a capacitor in VASP, with Bader charges by critic2 (107 atoms): 1,078 s on 32 vCPUs (AMD EPYC).", "PBEsol, LDA, RPBE single points of a capacitor in VASP (107 atoms): 1,061 s on 32 vCPUs (AMD EPYC).", "PBEsol single point of a capacitor in VASP (107 atoms): 759 s on 32 vCPUs (AMD EPYC).", "r²SCAN+rVV10 single point of a capacitor with spin in VASP (107 atoms): 2,204 s on 32 vCPUs (Intel Xeon).", "TASK single point of a capacitor in VASP (107 atoms): 872 s on 32 vCPUs (AMD EPYC).", "r²SCAN+rVV10 band edges and Berry phase of a crystal that repeats the film's middle in VASP (12 atoms): 80 s on 32 vCPUs (AMD EPYC)."]}